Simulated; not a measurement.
{"formula": "Pd2GeO6", "space_group": "C2/m", "property": "one free layer's structure and bands, and the energy to peel it off the crystal", "method": {"name": "r²SCAN+rVV10, with HSE06 for the gap that is marked so", "program": "dft", "known_error": "In our tests its exfoliation energies lay within the wide scatter of measurements for three crystals and 35% under the one measurement for a fourth, the gaps of 11 monolayers were on average a fifth narrower than tunnelling spectra give on a substrate (which itself narrows them), and the ionisation energies of three dichalcogenides were within 0.15 eV of the usual values on a substrate, so that with the narrow gaps their affinities came out 0.4 to 0.6 eV too large, while wide-gap BN's ionisation energy was 1.5 eV too small. Those tests were all without HSE06."}, "notes": ["Here k is in the reciprocal vectors of the layer's cell.", "The layer's values leave out spin–orbit coupling.", "The shortest contact between the crystal's layers is O–O.", "The layer was relaxed with about 14 Å of vacuum between its images, keeping its symmetry, and wasn't tested for distortions or unstable vibrations. Its cell is converged to about 0.3% by its stress, with any steps made between relaxations in fixed cells.", "The space group and the ground state are the bulk crystal's, as are the sizes of the errors in the later notes, though their warnings about the method hold for the layer too.", "The remaining notes are on the crystal's structure and ground state.", "In our tests on compounds of Rh, Ir, Pd, Pt or Au with oxygen or a halogen, the gap in r²SCAN+rVV10 was typically 30 to 50% narrower than HSE06's, which may itself be too wide."], "caution": "Some of these results are doubtful; see the notes after them.", "structure": {"free_layer": {"layer_group_in_its_standard_setting": "c2/m11", "cell": {"a": 2.962, "b": 7.892, "gamma": 100.82}, "columns": ["element", "x", "y", "height_Å"], "atoms": [["Pd", 0.6644, 0.3289, -0.011], ["Pd", 0.3356, 0.6711, 0.011], ["Ge", 0.0, 0.0, 0.0], ["O", 0.223, 0.4459, -0.993], ["O", 0.5514, 0.1027, -0.973], ["O", 0.8948, 0.7896, -0.966], ["O", 0.1052, 0.2104, 0.966], ["O", 0.4486, 0.8973, 0.973], ["O", 0.777, 0.554, 0.993]], "relaxed_in": "r²SCAN+rVV10"}, "bulk_crystal": {"cell": {"a": 12.231, "b": 2.971, "c": 5.565, "beta": 96.67}, "sites": [["Pd", "4i", 0.3362, 0, 0.6696], ["Ge", "2a", 0, 0, 0], ["O", "4i", 0.1545, 0, 0.0885], ["O", "4i", 0.1725, 0, 0.5713], ["O", "4i", 0.4984, 0, 0.7743]], "relaxed_in": "r²SCAN+rVV10", "starting_structure": "a calculated one from the Alexandria database"}}, "values": {"exfoliation_energy_meV_per_Å2": 23.8, "exfoliation_energy_meV_per_atom": 61, "layer_band_gap_eV": 1.94, "layer_gap_is_direct": false, "layer_least_direct_gap_eV": 2.13, "layer_valence_top_at": "k = (0, 0.5)", "layer_conduction_bottom_at": "Γ", "layer_band_gap_hse06_eV": 3.33, "layer_ionisation_energy_eV": 8.31, "layer_electron_affinity_eV": 6.38, "layer_magnetic_order": "none", "layer_thickness_between_outermost_nuclei_Å": 1.99, "layer_strain_when_freed_percent": -0.3, "layer_spacing_in_the_crystal_Å": 4.35, "shortest_contact_between_layers_Å": 2.91}, "ground_state": {"method": "r²SCAN+rVV10", "program": "dft", "energy_above_hull_meV_per_atom": 76, "magnetic_order": "none"}, "notes_on_the_results": {"notes": ["Where the edges lie is less sure than the gap, since other valleys may come close.", "In HSE06, by the DFT code, at the same positions and without spin–orbit coupling, the layer's gap is 3.33 eV, indirect by 0.20 eV. The crystal's gap in HSE06 is 2.84 eV."]}, "run_times": {"this_property": ["r²SCAN+rVV10 single point, 9 runs (9 atoms): from 9 s to 12 s (both of those: 168 k-points) on 4 vCPUs (AMD EPYC), summing to 95 s.", "r²SCAN+rVV10 relaxation in a fixed cell, 4 runs (9 atoms, 24 k-points, cell with vacuum, 5 steps): 15 to 18 s each on 4 vCPUs (AMD EPYC), summing to 66 s.", "r²SCAN+rVV10 single point with band energies (9 atoms, 24 k-points, bands at 55 k-points, cell with vacuum): 9 s on 16 vCPUs (AMD EPYC).", "r²SCAN+rVV10 single point with band energies (9 atoms, 24 k-points, bands at 27 k-points, cell with vacuum): 14 s on 4 vCPUs (AMD EPYC).", "HSE06 single point with band energies, 2 runs (9 atoms): 19 s (96 k-points, bands at 4 k-points) and 30 s (40 k-points, bands at 5 k-points, cell with vacuum) on 16 vCPUs (AMD EPYC).", "Together these used 27 vCPU-minutes."]}}